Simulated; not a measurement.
{"formula": "SrIn2Bi", "space_group": "P4/mmm", "property": "plasma frequency and Fermi velocity", "method": {"name": "r²SCAN+rVV10", "program": "The DFT code and BoltzTraP2 26.3.1", "known_error": "In our tests on 28 metals, its plasma frequencies missed the measured ones by 13% in the median and were mostly too high, most of all in the magnets Fe and FeSn, at 1.7 and 2.6 times the measured."}, "notes": ["BoltzTraP2 interpolated the bands from 1045 irreducible k-points. The sums over the Fermi surface are at 300 K, without spin–orbit coupling. The plasma frequency is Drude's, unscreened. All electrons are taken to have one mean free path λ, which isn't calculated. Correlations that make electrons heavier are left out."], "structure": {"cell": {"a": 4.782, "c": 5.148}, "sites": [["Sr", "1a", 0, 0, 0], ["In", "2e", 0, 0.5, 0.5], ["Bi", "1c", 0.5, 0.5, 0]], "relaxed_in": "r²SCAN+rVV10", "starting_structure": "a calculated one from the Alexandria database"}, "values": {"plasma_frequency_eV": 5.89, "rms_fermi_velocity_1e5_m_per_s": 9.78, "resistivity_times_mean_free_path_1e-16_ohm_m2": 14.7, "lowest_plasma_frequency_eV": 5.76, "highest_plasma_frequency_eV": 6.14, "resistivity_times_mean_free_path_along_best_axis_1e-16_ohm_m2": 13.3, "resistivity_times_mean_free_path_along_worst_axis_1e-16_ohm_m2": 15.5}, "ground_state": {"method": "r²SCAN+rVV10", "program": "dft", "energy_above_hull_meV_per_atom": 63, "magnetic_order": "none"}, "notes_on_the_results": {"notes": ["The plasma frequency is 5.76 eV in the ab plane and 6.14 along c, with a root mean square of 5.89. On their own k-mesh, these sums have 0.41 states per eV and atom at the Fermi level.", "The resistivity times λ is 15.5 × 10⁻¹⁶ Ω m² in the ab plane and 13.3 along c, with a harmonic mean of 14.7."]}, "run_times": {"this_property": ["r²SCAN+rVV10 single point with band energies, 2 runs (4 atoms, 360 k-points): 9 s (bands at 70 k-points) and 11 s (bands at 180 k-points) on 4 vCPUs (AMD EPYC).", "r²SCAN+rVV10 single point with band energies, 5 runs (4 atoms, 360 k-points): from 5 s (bands at 420 k-points) to 9 s (bands at 320 k-points) on 16 vCPUs (AMD EPYC), summing to 35 s.", "BoltzTraP2, band interpolation and Boltzmann transport, 4 runs (4 atoms, 5 bands): from 8 s (70 irreducible k-points) to 18 s (1,045 irreducible k-points) on 4 vCPUs (AMD EPYC), summing to 45 s.", "Together these used 14 vCPU-minutes."]}}